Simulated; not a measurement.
{"formula": "In2Te5", "space_group": "C2/c", "property": "one free layer's structure and bands, and the energy to peel it off the crystal", "method": {"name": "r²SCAN+rVV10, with HSE06 for the gap that is marked so", "program": "dft", "known_error": "In our tests its exfoliation energies lay within the wide scatter of measurements for three crystals and 35% under the one measurement for a fourth, the gaps of 11 monolayers were on average a fifth narrower than tunnelling spectra give on a substrate (which itself narrows them), and the ionisation energies of three dichalcogenides were within 0.15 eV of the usual values on a substrate, so that with the narrow gaps their affinities came out 0.4 to 0.6 eV too large, while wide-gap BN's ionisation energy was 1.5 eV too small. Those tests were all without HSE06."}, "notes": ["Here k is in the reciprocal vectors of the layer's cell.", "The layer's other figures leave out spin–orbit coupling.", "The shortest contact between the crystal's layers is Te–Te.", "The layer was relaxed with about 14 Å of vacuum between its images, keeping its symmetry, and wasn't tested for distortions or unstable vibrations. Its cell is converged to about 0.3% by its stress, with any steps made between relaxations in fixed cells.", "The space group and the ground state are the bulk crystal's, as are the sizes of the errors in the later notes, though their warnings about the method hold for the layer too.", "The remaining notes are on the crystal's structure and ground state.", "Without spin–orbit coupling, a narrow gap in r²SCAN+rVV10 of a compound of Sb, Te, Hg or Tl can be too wide as well as too narrow."], "caution": "Some of these results are doubtful; see the notes after them.", "structure": {"free_layer": {"layer_group_in_its_standard_setting": "c2/m11", "cell": {"a": 4.309, "b": 8.579, "gamma": 104.54}, "columns": ["element", "x", "y", "height_Å"], "atoms": [["In", 0.8102, 0.6205, -1.117], ["In", 0.1898, 0.3795, 1.117], ["Te", 0.9649, 0.9297, -2.063], ["Te", 0.2056, 0.4112, -1.746], ["Te", 0.5, 0.0, 0.0], ["Te", 0.7944, 0.5888, 1.746], ["Te", 0.0351, 0.0703, 2.063]], "relaxed_in": "r²SCAN+rVV10"}, "bulk_crystal": {"cell": {"a": 16.639, "b": 4.333, "c": 41.329, "beta": 100}, "sites": [["In", "8f", 0.0068, 0.0285, 0.4441], ["In", "8f", 0.1357, 0.4711, 0.6112], ["In", "8f", 0.2028, 0.4279, 0.7789], ["Te", "4e", 0, 0.0924, 0.25], ["Te", "8f", 0.038, 0.0277, 0.1264], ["Te", "8f", 0.0572, 0.4605, 0.8012], ["Te", "8f", 0.0907, 0.4727, 0.5405], ["Te", "8f", 0.1708, 0.0057, 0.4691], ["Te", "8f", 0.1854, 0.4306, 0.7081], ["Te", "8f", 0.1856, 0.458, 0.9187], ["Te", "8f", 0.1984, 0.006, 0.3679]], "relaxed_in": "r²SCAN+rVV10", "starting_structure": "a measured one from the Crystallography Open Database"}}, "values": {"exfoliation_energy_meV_per_Å2": 18.7, "exfoliation_energy_meV_per_atom": 96, "layer_band_gap_eV": 1.35, "layer_gap_is_direct": false, "layer_least_direct_gap_eV": 1.59, "layer_valence_top_at": "k = (0, 0.5)", "layer_conduction_bottom_at": "Γ", "layer_band_gap_hse06_eV": 1.79, "layer_band_gap_with_spin_orbit_eV": 1.29, "layer_ionisation_energy_eV": 5.22, "layer_electron_affinity_eV": 3.87, "layer_magnetic_order": "none", "layer_thickness_between_outermost_nuclei_Å": 4.13, "layer_strain_when_freed_percent": {"least": -0.6, "greatest": -0.2}, "layer_spacing_in_the_crystal_Å": 6.78, "shortest_contact_between_layers_Å": 3.87}, "ground_state": {"method": "r²SCAN+rVV10", "program": "dft", "energy_above_hull_meV_per_atom": 0, "magnetic_order": "none"}, "notes_on_the_results": {"notes": ["Where the edges lie is less sure than the gap, since other valleys may come close.", "In HSE06, by the DFT code, at the same positions and without spin–orbit coupling, the layer's gap is 1.79 eV, indirect by 0.22 eV. The crystal's gap in HSE06 is 1.36 eV.", "In the DFT code's r²SCAN+rVV10, the layer's gap is 1.29 eV with spin–orbit coupling and 1.35 eV without."]}, "run_times": {"this_property": ["r²SCAN+rVV10 single point, 13 runs: from 13 s (7 atoms, 15 k-points, cell with vacuum) to 2.8 min (42 atoms, 18 k-points) on 4 vCPUs, summing to 17 min.", "r²SCAN+rVV10 single point, 3 runs (42 atoms, 18 k-points): 23 to 27 s each on 16 vCPUs, summing to 74 s.", "r²SCAN+rVV10 relaxation in a fixed cell, 9 runs (7 atoms, 18 k-points, cell with vacuum): from 22 s to 91 s (both of those: 5 steps) on 4 vCPUs, summing to 5.9 min.", "r²SCAN+rVV10 single point with band energies, 2 runs (7 atoms, 18 k-points, bands at 35 k-points, cell with vacuum): 10 to 14 s each on 16 vCPUs (AMD EPYC).", "r²SCAN+rVV10 single point with band energies, 2 runs (7 atoms, 18 k-points, bands at 15 k-points, cell with vacuum): 17 to 18 s each on 4 vCPUs (AMD EPYC).", "HSE06 single point with band energies, 2 runs (bands at 3 k-points): 28 s (7 atoms, 24 k-points, cell with vacuum) and 1.9 min (42 atoms, 12 k-points) on 32 vCPUs (AMD EPYC).", "r²SCAN+rVV10+SOC single point with band energies (7 atoms, 15 k-points, bands at 12 k-points, cell with vacuum): 30 s on 16 vCPUs (AMD EPYC).", "Together these used 3.4 vCPU-hours."]}}